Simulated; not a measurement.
{"formula": "Ba2MnPt3Sb4", "space_group": "P-4m2", "property": "magnetic ground state among collinear orders", "method": {"name": "r²SCAN+rVV10", "program": "dft", "known_error": "On metals of V to Ni other than oxides and halides in our tests, it told rightly whether a magnet has a net moment or is an antiferromagnet in 82 of 96, made strong magnets' net moments 14% too large on average, and gave moments to 13 of 22 that have no magnetic order. Its competing phases and elements may have used any of our builds. Put on one zero, their energies agreed within 0.13 meV per atom in nine of ten, but about one magnetic run in fifty ended in another state."}, "notes": ["The moments are spins alone, and a site's is that within a sphere whose radius is about 0.4 of its atom's shortest bond.", "A label such as Sb3 counts that element's sites, in the structure's order.", "The values with spin–orbit coupling rest on a further run, with no atom moved and the spins started along c. All the others leave it out.", "The polarisation is averaged over about 0.1 eV.", "Moments that are too large can reverse the polarisation's sign, as they do in iron.", "In our tests, without rVV10, r²SCAN made most magnetic metals' net moments too large, a few by over half. A weak moment can be several times too large, and even a large one may not be real."], "caution": "Some of these results are doubtful; see the notes after them.", "structure": {"cell": {"a": 4.719, "c": 10.907}, "sites": [["Ba", "2g", 0, 0.5, 0.2503], ["Mn", "1a", 0, 0, 0], ["Pt", "1b", 0.5, 0.5, 0], ["Pt", "2g", 0, 0.5, 0.6184], ["Sb", "1c", 0.5, 0.5, 0.5], ["Sb", "1d", 0, 0, 0.5], ["Sb", "2g", 0, 0.5, 0.8683]], "relaxed_in": "r²SCAN+rVV10", "starting_structure": "a calculated one from the Alexandria database"}, "values": {"magnetic_order": "ferromagnetic", "kind_of_order_is_decided_in_this_method": false, "net_moment_μB_per_formula_unit": 4.13, "magnetisation_T": 0.2, "site_moments_μB": {"Mn": 4.12, "Sb3": -0.06}, "spin_polarisation_at_fermi_level_percent": 9, "with_spin_orbit": {"sizes_of_spin_moments_μB": {"Mn": 4.14}, "net_spin_moment_μB_per_formula_unit": 4.31}, "without_it_on_the_same_k_points": {"sizes_of_spin_moments_μB": {"Mn": 4.14}, "net_spin_moment_μB_per_formula_unit": 4.3}, "list_of_orders": [{"order": "spins opposed in none of the Mn–Mn pairs at 4.72 Å and half at 10.91 Å", "energy_meV_per_magnetic_atom": -2.3}, {"order": "spins opposed in none of the Mn–Mn pairs at 4.72 Å and all at 10.91 Å", "energy_meV_per_magnetic_atom": -2.3}, {"order": "parallel spins", "energy_meV_per_magnetic_atom": 0}, {"order": "spins opposed in 1/4 of the Mn–Mn pairs at 4.72 Å and all at 10.91 Å", "energy_meV_per_magnetic_atom": 10.3}, {"order": "spins opposed in all of the Mn–Mn pairs at 4.72 Å and none at 10.91 Å", "energy_meV_per_magnetic_atom": 56}]}, "ground_state": {"method": "r²SCAN+rVV10", "program": "dft", "energy_above_hull_meV_per_atom": 45}, "notes_on_the_results": {"notes": ["By their coarse meshes of k-points, the list's energies can be several meV off.", "The magnetic order is undecided, since the lowest states are too close to rank with confidence. The values are for one of them.", "This is the lowest state found from eight collinear starts. The list's distances and energies, per Mn, are from rougher runs with fewer k-points, on the structure relaxed from parallel spins. The differences below zero are too small for those runs to tell, and the lowest had no final run. The list leaves out further states, from +34 up."]}}